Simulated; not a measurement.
{"formula": "Sc3Hf", "space_group": "Pmm2", "property": "relaxed structure and formation energy", "method": {"name": "r²SCAN", "program": "dft", "known_error": "On alloys and other crystals with few anions or none in our tests, it missed measured formation enthalpies by 0.05 eV per atom and volumes by 1.5% on average. Its competing phases and elements may have used any of our builds. Put on one zero, their energies agreed within 0.13 meV per atom in nine of ten, but about one magnetic run in fifty ended in another state."}, "notes": ["A learned potential took the relaxation's first steps, and DFT finished it. No distortion of lower symmetry was looked for, except any that an order of spins or orbitals brings, so the crystal may be unstable against one.", "The values with spin–orbit coupling rest on a further run, with no atom moved and the spins started along c. All the others leave it out.", "The hull is built from a list of measured and predicted phases of these elements, in the same method. Most of those were relaxed by a learned potential and then loosely by DFT, which in a few left the potential's cell as it was.", "In our tests the cohesive energies of 22 transition metals missed by 0.4 eV per atom on average, and a compound carries its elements' errors in proportion.", "The states at the Fermi level are averaged over about 0.1 eV.", "A label such as Sc1 counts that element's sites, in the structure's order.", "The formation energy is relative to hcp Sc (ferromagnetic in r²SCAN, unlike the real metal; the moments lower that metal by about 40 meV per Sc atom) and hcp Hf.", "r²SCAN can give a metal moments that are too large, or that the real one lacks, and can choose the wrong order."], "structure": {"cell": {"a": 3.258, "b": 5.161, "c": 5.692}, "sites": [["Sc", "1a", 0, 0, 0], ["Sc", "1b", 0, 0.5, 0.3337], ["Sc", "1c", 0.5, 0, 0.511], ["Hf", "1d", 0.5, 0.5, 0.8377]], "relaxed_in": "r²SCAN", "before_relaxation": {"source": "a calculated one from the Alexandria database", "space_group": "Pmm2", "cell": {"a": 3.255, "b": 5.106, "c": 5.694}, "sites": [["Sc", "1a", 0, 0, 0], ["Sc", "1b", 0, 0.5, 0.3337], ["Sc", "1c", 0.5, 0, 0.511], ["Hf", "1d", 0.5, 0.5, 0.8379]]}}, "values": {"formation_energy_eV_per_atom": 0.042, "energy_above_hull_meV_per_atom": 44, "cohesive_energy_eV_per_atom": 4.57, "band_gap_eV": 0.0, "states_at_fermi_level_per_eV_per_atom": 1.18, "unenhanced_sommerfeld_coefficient_mJ_per_K2_per_mol_of_atoms": 2.78, "density_g_per_cm3": 5.44, "volume_Å3_per_atom": 23.93, "magnetic_order": "antiferromagnetic", "kind_of_order_is_decided_in_this_method": true, "net_moment_μB_per_formula_unit": 0.0, "formation_energy_with_spin_orbit_eV_per_atom": 0.039, "band_gap_with_spin_orbit_eV": 0.0, "states_at_fermi_level_with_spin_orbit_per_eV_per_atom": 1.16, "dimensions_of_bonding": 3, "is_polar": true, "nearest_neighbours_Å": {"Sc–Hf": 3.18, "Sc–Sc": 3.2}, "neighbours": {"Sc1": "4 Hf at 3.19 Å and 8 Sc at 3.20 to 3.33 Å [anticuboctahedron]", "Sc2": "8 Sc (2 at 3.20, 4 at 3.21 and 2 at 3.26 Å) and 4 Hf (2 at 3.26 and 2 at 3.30 Å) [anticuboctahedron]", "Sc3": "2 Hf at 3.18 Å and 10 Sc at 3.21 to 3.33 Å [anticuboctahedron]", "Hf": "10 Sc at 3.18 to 3.30 Å and 2 Hf at 3.26 Å [anticuboctahedron]"}, "lowest_mixture_of_other_formulas": [{"formula": "Sc", "share_of_atoms": 0.7}, {"formula": "ScHf5", "space_group": "P-62m", "share_of_atoms": 0.3, "formation_energy_eV_per_atom": -0.006, "structure_is_from": "the Materials Project"}], "energy_above_that_mixture_meV_per_atom": 44}, "notes_on_the_results": {"notes": ["Another structure of this formula, one from Alexandria in space group Imm2, lies 6 meV per atom below the crystal. That structure has a formation energy of 0.037 eV per atom and 24.0 Å³ per atom, and is listed with 4 atoms in its primitive cell. On its own mesh of k-points, that structure's gap is zero in r²SCAN."]}, "run_times": {"relaxation_and_ground_state": ["The learned potential PET-MAD, first guess at the structure, which DFT may not use (4 atoms): 15 s on 4 vCPUs (AMD EPYC).", "r²SCAN single point, 22 runs: from 11 s (4 atoms, 320 k-points, light settings) to 68 s (8 atoms, 160 k-points, spin-polarised, light settings) on 4 vCPUs, summing to 13 min.", "r²SCAN single point, 3 runs (8 atoms, spin-polarised): from 35 s (180 k-points, light settings) to 37 s (1,176 k-points) on 16 vCPUs (AMD EPYC), summing to 1.8 min.", "r²SCAN relaxation, 3 runs (4 atoms, spin-polarised): from 12 s (400 k-points, 5 steps) to 51 s (2,352 k-points, 4 steps) on 16 vCPUs (AMD EPYC), summing to 1.9 min.", "r²SCAN single point with band energies (8 atoms, 1,176 k-points, bands at 214 k-points, spin-polarised): 2.0 min on 16 vCPUs (Intel Xeon).", "r²SCAN single point with density of states (8 atoms, 96 k-points, 768-point k-mesh for the density of states, spin-polarised): 18 s on 16 vCPUs (AMD EPYC).", "r²SCAN+SOC single point with density of states (8 atoms, 96 k-points, 768-point k-mesh for the density of states): 75 s on 16 vCPUs (Intel Xeon).", "Together these used 2.8 vCPU-hours."]}}